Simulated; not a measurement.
{"formula": "Cs2KVOF5", "space_group": "I4mm", "property": "effective masses", "method": {"name": "r²SCAN+U without spin–orbit coupling or phonons, as the bare bands' conductivity masses, averaged over each edge's carriers at 300 K", "program": "The DFT code and BoltzTraP2 26.3.1"}, "notes": ["A carrier's mass is the harmonic mean over directions.", "The distance to the next band is the least at one k-point, among the states within 0.1 eV of the edge.", "A density-of-states mass is that of one band with both spins which would hold as many carriers.", "The moments are held in their order, which a real crystal may have lost at 300 K. Another order, even of nearly the same energy, can halve or double a heavy mass.", "Values are capped at 50 mₑ. A heavier mass is only rough, and the interpolation's noise can make it far too light.", "These masses can depend strongly on the U, and with the same U two codes differed by a quarter in one of our tests. Real carriers in such a crystal may hop as small polarons, which are left out.", "Coordinates of k are in the reciprocal axes of the conventional cell.", "The remaining notes are on the crystal's structure and ground state.", "In our tests on five chlorides and bromides, the gap in r²SCAN with a U was up to 1.5 eV too narrow. We have tested no fluoride, whose gap may be several eV too narrow.", "r²SCAN+U can choose the wrong magnetic order, or give one to a crystal that really has none.", "A U can give moments to a compound with one d electron that really has none, as it does the metal SrVO₃, and VO₂, whose ions really pair."], "caution": "Some of these results are doubtful; see the notes after them.", "structure": {"cell": {"a": 6.393, "c": 8.948}, "sites": [["Cs", "4b", 0, 0.5, 0], ["K", "2a", 0, 0, 0.2488], ["V", "2a", 0, 0, 0.7353], ["O", "2a", 0, 0, 0.5516], ["F", "2a", 0, 0, 0.9619], ["F", "8c", 0.2143, 0.2143, 0.758]], "relaxed_in": "r²SCAN+U (U = 1 eV on V)", "starting_structure": "a calculated one from the Open Quantum Materials Database"}, "values": {"electron_mass_mₑ": 11, "electron_masses_by_direction_mₑ": {"in the ab plane": 9.8, "along c": 13}, "electron_density_of_states_mass_mₑ": 7.0, "effective_density_of_conduction_states_at_300_K_per_cm3": 4.6e+20, "conduction_bottom_at": "zone-boundary point k = (0.5, 0.5, 0)", "distance_to_the_next_conduction_band_of_its_spin_eV": 0.0, "distance_to_the_conduction_bottom_of_the_other_spin_eV": 0.78, "hole_mass_mₑ": 47, "hole_masses_by_direction_mₑ": {"in the ab plane": 35, "along c": "over 50"}, "hole_density_of_states_mass_mₑ": 19, "effective_density_of_valence_states_at_300_K_per_cm3": 2e+21, "valence_top_at": "zone-boundary point k = (0.5, 0.5, 0.5)", "distance_to_the_next_valence_band_of_its_spin_eV": 2.23, "distance_to_the_valence_top_of_the_other_spin_eV": 2.41}, "ground_state": {"method": "r²SCAN+U", "program": "dft", "energy_above_hull_meV_per_atom": 0, "magnetic_order": "ferromagnetic", "kind_of_order_is_decided_in_this_method": false}, "notes_on_the_results": {"notes": ["The valence band comes within 0.02 eV of its top at the zone-boundary point k = (0.5, 0.5, 0) too.", "Holes, whose edge lies at the zone-boundary point k = (0.5, 0.5, 0.5): 34.6 mₑ in the ab plane and 150 along c, with a harmonic mean of 46.6. Their band comes within 0.02 eV of that edge at the zone-boundary point k = (0.5, 0.5, 0), where the gap counts as direct. Their density-of-states mass, that of one band with both spins which would hold as many carriers as all their valleys do, is 18.7 mₑ. At the edge's own wavevector, the next band of its spin lies 2.46 eV lower. Among the states within 0.1 eV of the edge, that vertical distance falls to about 2.23 eV. The other spin's edge lies about 2.41 eV lower.", "The gap of these bands, 2.33 eV, is well under HSE06's, 4.17, but HSE06 can overstate the gaps of such compounds, so either may be the nearer.", "The remaining notes are on the crystal's structure and ground state.", "The magnetic order is undecided, since the lowest states are too close to rank with confidence.", "The gap depends on the order: in r²SCAN+U and on the same k-points, another state, with opposed spins and no net moment, has a gap that is 0.08 eV wider."], "on_the_method": {"known_error": "We have no test on magnets or on bands as narrow as its electrons' and holes', whose masses depend strongly on the functional and the U, and whose real carriers often hop as small polarons."}}, "run_times": {"this_property": ["r²SCAN+U single point with band energies, 4 runs (10 atoms, 192 k-points, spin-polarised): from 15 s (bands at 40 k-points) to 38 s (bands at 320 k-points) on 16 vCPUs, summing to 1.7 min.", "r²SCAN+U single point with band energies (10 atoms, 192 k-points, bands at 1 k-point, spin-polarised): 33 s on 4 vCPUs (Intel Xeon).", "BoltzTraP2, band interpolation and Boltzmann transport (10 atoms, 3 bands, 80 irreducible k-points): 4 s on 4 vCPUs (AMD EPYC).", "Together these used 29 vCPU-minutes."]}}